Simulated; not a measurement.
{"formula": "AgScCr2O8·2H2O", "space_group": "P-1", "property": "orbital make-up of the electronic states", "method": {"name": "r²SCAN, with Löwdin's projections of the states", "program": "our DFT code", "known_error": "In our tests on 61 crystals, our DFT code and VASP agreed within 0.05 eV on a centre and 1 point on a share nine times in ten, but another choice of orbitals often changes a share by 10 to 60% of itself, and typically moves a centre by 0.1 eV, or by 0.3 for an early metal's d and 0.7 for a metal's p."}, "notes": ["Our DFT code projects the states on free atoms' orbitals, made orthogonal by Löwdin's method, and our own script averages over energy, so counts and shares are approximate.", "A shell's centre is the mean energy of the middle 80% of its filled states, over all its element's atoms, and its marks are the means around their 10% and 90% points. Its count includes its share of the bonds, so a formally empty shell has one too.", "What a shell has below the lowest energy that is counted, as in the 2s bands of N, O and F, is left out, so its count can be short.", "Energies are from the valence-band top, and states are counted down to −12 eV. A shell may have gaps between its marks, so its centre is a mean and needn't be a level. Weight in a distant band can pull a mark far out, and the centre too.", "The shares of the highest filled and the lowest empty state are means over any states that are degenerate with them. Those within 0.3 eV can differ, since a flatter band nearby can outweigh that state.", "The rest of the states lies in shells that aren't named, such as most elements' outer s, or in no orbital, as between the atoms. Most metals' empty p shells aren't projected on, so their neighbours' counts and shares take in part of that weight.", "The d shell of Sc is wide enough to take in part of the neighbours' states, so its weight in the filled states can be too high.", "The remaining notes are on the crystal's structure and ground state.", "The gap in r²SCAN is typically 20 to 30% too narrow, by our tests."], "structure": {"cell": {"a": 5.585, "b": 6.04, "c": 7.32, "alpha": 110.95, "beta": 90.16, "gamma": 117.43}, "sites": [["Ag", "1a", 0, 0, 0], ["Sc", "1b", 0, 0, 0.5], ["Cr", "2i", 0.3647, 0.7627, 0.1825], ["O", "2i", 0.1744, 0.9201, 0.2474], ["O", "2i", 0.2196, 0.4201, 0.5613], ["O", "2i", 0.2153, 0.4786, 0.2118], ["O", "2i", 0.319, 0.0367, 0.6759], ["O", "2i", 0.3883, 0.7025, 0.9539], ["H", "2i", 0.2415, 0.493, 0.459], ["H", "2i", 0.2938, 0.5633, 0.697]], "relaxed_in": "r²SCAN", "starting_structure": "a measured one from the Crystallography Open Database"}, "values": {"filled_shells": {"Ag 4d": {"electrons_per_atom": 9.8, "centre_eV": -1.39, "lower_mark_eV": -3.2, "upper_mark_eV": -0.4}, "Sc 3d": {"electrons_per_atom": 1.1, "centre_eV": -4.23, "lower_mark_eV": -5.9, "upper_mark_eV": -2.0}, "Cr 3d": {"electrons_per_atom": 3.9, "centre_eV": -4.78, "lower_mark_eV": -5.4, "upper_mark_eV": -3.3}, "O 2p": {"electrons_per_atom": 4.8, "centre_eV": -3.53, "lower_mark_eV": -6.3, "upper_mark_eV": -1.6}, "H 1s": {"electrons_per_atom": 0.3, "centre_eV": -8.26, "lower_mark_eV": -8.8, "upper_mark_eV": -5.5}}, "shares_within_0.3_eV_of_the_valence_band_top_percent": {"Ag 4d": 59, "O 2p": 33, "Cr 3d": 5, "Sc 3d": 1, "the rest": 3}, "shares_within_0.3_eV_of_the_conduction_band_bottom_percent": {"Cr 3d": 52, "O 2p": 35, "Sc 3d": 4, "the rest": 8}, "shares_of_the_highest_filled_state_percent": {"Ag 4d": 60, "O 2p": 34, "Cr 3d": 3, "the rest": 3}, "shares_of_the_lowest_empty_state_percent": {"Cr 3d": 52, "O 2p": 30, "Sc 3d": 8, "Ag 4d": 1, "the rest": 9}}, "ground_state": {"method": "r²SCAN", "program": "our DFT code", "energy_above_hull_meV_per_atom": 0, "magnetic_order": "none"}, "run_times": {"this_property": ["Our DFT code, r²SCAN single point with density of states (18 atoms, 100 k-points, 1,296-point k-mesh for the density of states): 39 s on 16 vCPUs (AMD EPYC)."]}}